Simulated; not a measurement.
{"formula": "Ga2SbAs", "space_group": "P-4m2", "property": "point defect", "of": {"defect": "Mg on Ga's site"}, "method": {"name": "HSE06 supercell at one k-point, with the atoms held where r²SCAN+rVV10 left them after a search in PBEsol, and corrected for its size", "program": "VASP 6.6.1, with our DFT code for the band gap and the permittivities, our DFT code for the step to the valence-band top, and pydefect 0.10.1 for the correction", "known_error": "Only two deep acceptors' levels were checked, which were 0.06 and 0.13 eV deeper than measured. Any check of this hybrid's levels against measurement, here or in the notes, used r²SCAN's step from the supercell's highest filled level to the valence-band top. None was repeated with the hybrid's own step, which is used here. That step is calculated in our DFT code, and is taken to be the same in VASP."}, "notes": ["Only the nearest neighbours are listed, so longer bonds may be left out.", "The remaining notes are on the crystal's structure and ground state.", "The ground state's two gaps alone don't show whether spin–orbit coupling has inverted the bands.", "With spin–orbit coupling a gap in r²SCAN+rVV10 is usually too narrow, unless the bands are inverted, so it needn't be nearer the real one than the gap without."], "caution": "Some of these results are doubtful; see the notes after them.", "values": {"host_band_gap_eV": 0.66, "stable_charges": [0, -1], "further_charges_may_be_stable": true, "transition_levels": [{"charges": "0/-1", "above_valence_band_eV": null, "below_conduction_band_eV": null}]}, "structure": {"cell": {"a": 4.157, "c": 5.88}, "sites": [["Ga", "2g", 0, 0.5, 0.2672], ["Sb", "1a", 0, 0, 0], ["As", "1c", 0.5, 0.5, 0.5]], "relaxed_in": "r²SCAN+rVV10", "starting_structure": "an ordered model of a disordered alloy, made by putting other elements into a structure from the Materials Project or the Crystallography Open Database and relaxing it with the learned potential PET-OMat"}, "ground_state": {"method": "r²SCAN+rVV10", "program": "our DFT code", "energy_above_hull_meV_per_atom": 35, "magnetic_order": "none"}, "notes_on_the_results": {"notes": ["Charges from +1 to −1 were calculated, in a supercell of 48 atoms whose images lie 11.0 Å apart. There, at one mean-value k-point, away from Γ, VASP relaxed six defect structures with PBEsol, and then, with r²SCAN+rVV10, the best at each charge that the defect held. A relaxation stops, often at its first step in the second functional, once it is predicted to gain under 4 meV more in the first or 8 meV in the second, and that gain is counted. One that runs out of steps may have up to 50 meV left. The size correction (after Kumagai and Oba) uses a static permittivity of 15.9. Across a direct gap of only 0.32 eV that permittivity may be too large, and so the correction too small.", "VASP then ran HSE06 on two of the defect's structures and on the perfect cell, with the atoms held. Those are the states that were stable in r²SCAN or might become so, and the hybrid hasn't tested any other charge. The valence-band top is the perfect cell's highest level, moved by HSE06's own step from its k-point to the true top, and the gap of 0.7 eV is HSE06's by our DFT code. These values leave out spin–orbit coupling, which narrows the ground state's gap by 0.18 eV. The step from the perfect cell's highest filled level to the valence-band top is 0.56 eV, by two HSE06 runs in our DFT code on r²SCAN+rVV10's structures: the perfect supercell at its one k-point, and the crystal's own cell on a k-mesh. Having only one k-point shifts that level, usually downwards through the exact exchange, and counting the step from it cancels that error.", "As the Fermi level rises through the gap, the defect's charge goes from 0 to −1. (0/−1) isn't settled: at a charge of 0, the search for a trapped hole found only one that has at most a quarter of its orbital on any one atom, and whose depth this method can't give. It isn't known whether the defect can turn positive.", "Counting from the valence-band top, the study from r²SCAN+rVV10's energies, in the same gap, has (0/−1) not settled.", "At a charge of −1, it has 2 As at 2.55 Å and 2 Sb at 2.70 Å, where Ga had 2 As at 2.49 Å and 2 Sb at 2.61 Å.", "These further numbers aren't settled. By HSE06's own states, at 0 and −1, (0/−1) lies 0.02 eV inside the valence band. The energy of a hole in a wide orbital depends on the cell. At its one k-point, the perfect crystal's highest filled level lies 0.56 eV below the valence-band top, and the hole gains up to 0.11 eV by exchange with itself.", "The remaining notes are on the crystal's structure and ground state.", "In r²SCAN+rVV10, a gap as narrow as this crystal's is often half the real one, or less."]}, "run_times": {"this_property": ["Our DFT code, r²SCAN single point, 2 runs (4 atoms): 5 s (96 k-points) and 7 s (392 k-points) on 4 vCPUs (AMD EPYC).", "Our DFT code, r²SCAN single point with band energies, 4 runs (4 atoms): from 7 s (216 k-points, bands at 13 k-points) to 9 s (216 k-points, bands at 138 k-points) on 4 vCPUs (AMD EPYC), summing to 30 s.", "Our DFT code, HSE06 single point with band energies (4 atoms, 245 k-points, bands at 3 k-points): 44 s on 16 vCPUs (AMD EPYC).", "Our DFT code, r²SCAN DFPT Γ-point phonons, permittivity and Born charges with their ground state (4 atoms, 392 k-points, 4,400-point k-mesh for the density and further k-points of its own for the field's response): 47 s on 16 vCPUs (AMD EPYC).", "pydefect, finite-size charge corrections, 10 runs: 2 to 3 s each on 4 vCPUs (AMD EPYC), summing to 22 s.", "Our DFT code, HSE06 single point of the perfect supercell for the step to the valence-band top (48 atoms, 1 k-point): 13 s on 16 vCPUs (Intel Xeon).", "Our DFT code, HSE06 single point with band edges for the step to the valence-band top (4 atoms, 180 k-points): 7 s on 16 vCPUs (Intel Xeon).", "Its runs, timed or not, include those on the perfect crystal, and the semilocal search for the defect's structures."]}}